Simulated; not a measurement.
{"formula": "Rh2MnSn", "space_group": "Fm-3m", "property": "relaxed structure and ground state", "method": {"name": "PBE0", "program": "dft", "in_general": "The crystal is relaxed with density functional theory in a plane-wave PAW code, using PBE0, a hybrid functional with a quarter of exact exchange, with spin. DFT starts from a learned potential's guess (PET-MAD or PET-OMat) where that lies near the starting structure, and from the starting structure too where the guess goes far. A few collinear magnetic orders are tried wherever a moment survives, and the relaxation keeps the starting symmetry unless such an order lowers it. All this is at 0 K, for perfectly ordered crystals, without zero-point energy, spin–orbit coupling, a Hubbard U or long-range dispersion forces. Here r²SCAN relaxes each crystal first and searches its magnetic orders. PBE0 then relaxes it again on a coarser k-mesh, and its energy is corrected to the usual mesh by the change that r²SCAN shows between the two. In HSE06, where we tested it, that leaves an error of about 2 meV per atom in an insulator, and up to 20 in a metal. Where both functionals give a crystal no moments and a gap of over 0.15 eV, and r²SCAN shows that the coarser mesh displaces its structure, that is corrected in the same way.", "caveats": ["In a magnetic alloy or element, PBE0 has several states of the d orbitals, and one of lower symmetry may lie below this one. In our tests in HSE06 one did in four of eight such metals, by 0.04 to 0.21 eV per atom. Opposed spins can themselves lower the symmetry and reach such a state, so the difference between the two orders may be off by as much."]}, "notes": ["In a magnetic alloy or element, PBE0 has several states of the d orbitals, and one of lower symmetry may lie below this one. In our tests in HSE06 one did in four of eight such metals, by 0.04 to 0.21 eV per atom. Opposed spins can themselves lower the symmetry and reach such a state, so the difference between the two orders may be off by as much.", "PBE0 began from r²SCAN's result, and ran on a coarser k-mesh. Its energy is corrected to the usual mesh by the change that r²SCAN shows between the two, which in a metal leaves it uncertain by 5 to 20 meV per atom."], "structure": {"cell": {"a": 6.259}, "sites": [["Rh", "8c", 0.25, 0.25, 0.25], ["Mn", "4a", 0, 0, 0], ["Sn", "4b", 0.5, 0.5, 0.5]], "relaxed_in": "PBE0", "starting_structure": "a measured one from the Crystallography Open Database", "before_relaxation": {"space_group": "Fm-3m", "cell": {"a": 6.242}, "sites": [["Rh", "8c", 0.25, 0.25, 0.25], ["Mn", "4a", 0, 0, 0], ["Sn", "4b", 0.5, 0.5, 0.5]]}}, "values": {"volume_Å3_per_atom": 15.32, "density_g_per_cm3": 10.28, "formation_energy_eV_per_atom": -0.852, "band_gap_eV": 0.0, "magnetic_order": "ferromagnetic", "net_spin_moment_μB_per_formula_unit": 5.14, "largest_atomic_spin_moment_μB": 4.22}, "measured": ["Measured at an unlisted temperature: a = 6.242 Å (Suits, Solid State Communications 18, 423, 1976; COD 1539535). The relaxed volume is 0.8% larger."], "notes_on_the_results": {"notes": ["Relaxed Rh₂MnSn: space group Fm-3m, 4 atoms in the primitive cell, 15.32 Å³ per atom, 10.28 g/cm³", "Neighbours: Rh has 4 Mn at 2.71 Å, 4 Sn at 2.71 Å and 6 Rh at 3.13 Å. Mn has 8 Rh at 2.71 Å and 6 Sn at 3.13 Å. Sn has 8 Rh at 2.71 Å and 6 Mn at 3.13 Å.", "Formation energy: −0.852 eV per atom, from fcc Rh (space group Fm-3m), antiferromagnetic δ-Mn (space group Im-3m, not its usual form) and grey Sn (space group Fd-3m).", "Magnetism: ferromagnetic, with a net moment of 5.14 μB per formula unit (μ₀M = 0.977 T). The moments within atomic spheres, whose radii are about 0.4 of each atom's shortest bond and so grow with it, are Rh 0.50, Mn 4.22, Sn −0.04 μB. r²SCAN searched the magnetic orders from six collinear starts, and its best with opposed spins was then relaxed in PBE0 too. In PBE0 that lies 144 meV per Mn above parallel spins, give or take 80 on these k-meshes. In r²SCAN itself, the best order with opposed spins lies 132 meV per Mn above parallel spins.", "r²SCAN had relaxed the crystal to 15.28 Å³ per atom.", "Band gap (PBE0): none, so it is a metal."]}, "run_times": {"this_calculation": ["r²SCAN single point, 9 runs (spin-polarised): from 5 s (4 atoms, 5×5×5 k-mesh) to 28 s (16 atoms, 128 k-points, light settings) on 4 vCPUs (Intel Xeon), summing to 2.0 min.", "r²SCAN single point, 2 runs (8 atoms, 864 k-points, spin-polarised): 7 s each on 16 vCPUs (AMD EPYC).", "r²SCAN relaxation, 2 runs (4 atoms, spin-polarised, 4 steps): 7 s (9×9×9 k-mesh) and 16 s (15×15×15 k-mesh) on 4 vCPUs (Intel Xeon 6975P-C).", "r²SCAN relaxation (8 atoms, 338 k-points, spin-polarised, 5 steps): 7 s on 16 vCPUs (AMD EPYC).", "r²SCAN single point (4 atoms, 8×8×8 k-mesh, spin-polarised, light settings): 10 s on 4 vCPUs (Intel Xeon).", "PBE0 single point, 4 runs (spin-polarised): from 1.7 min (4 atoms, 8×8×8 k-mesh) to 7.5 min (8 atoms, 256 k-points) on 16 vCPUs (Intel Xeon), summing to 17 min.", "PBE0 relaxation, 2 runs (spin-polarised, 4 steps): 2.6 min (4 atoms, 8×8×8 k-mesh) and 7.0 min (8 atoms, 256 k-points) on 16 vCPUs (AMD EPYC).", "Together these used 7.3 vCPU-hours."]}}